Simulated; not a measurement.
{"formula": "GaTe", "space_group": "P6_3/mmc", "property": "refractive index and optical absorption", "method": {"name": "r²SCAN+rVV10 by independent particles, moved to HSE06's gap, without excitons, local fields, phonons or spin–orbit coupling", "program": "dft", "known_error": "In our tests on 54 crystals with direct gaps over 1.2 eV, it missed the refractive index measured below the gap by 3% on average, while Abbe numbers were about a quarter too high, and absorption near the edge was often only half the measured."}, "notes": ["Local fields would lower the index and the absorption most for light polarised perpendicular to its layers. In our tests on four layered semiconductors, that index less the one within the layers was 0.2 to 0.6 too high, so a large birefringence may be half the real one, and a small one many times too small or of the wrong sign. If p, d or f levels of Te form a band edge, spin–orbit coupling mixes them, which can shrink the spread between polarisations.", "The remaining notes are on the crystal's structure and ground state.", "Without spin–orbit coupling, a narrow gap in r²SCAN+rVV10 of a compound of Sb, Te, Hg or Tl can be too wide as well as too narrow."], "caution": "Some of these results are doubtful; see the notes after them.", "values": {"refractive_index_at_long_wavelengths": 2.97, "electronic_permittivity": 8.8, "refractive_index_at_589_nm": 3.34, "refractive_index_at_589_nm_by_polarisation": {"across c": 3.39, "along c": 3.25}, "birefringence_at_long_wavelengths": 0.121, "birefringence_at_589_nm": 0.134, "abbe_number": null, "onset_of_direct_absorption_at_1_per_μm_eV": 1.98, "onset_above_band_gap_eV": 1.08, "onset_of_direct_absorption_at_10_per_μm_eV": 2.93, "direct_absorption_at_589_nm_per_μm": 1.1, "efficiency_of_an_ideal_solar_cell_0.5_μm_thick_by_direct_absorption_percent": 10.3}, "measured": ["Measured on GaTe (C2/m): electronic permittivity 6.2."], "structure": {"cell": {"a": 4.068, "c": 16.987}, "sites": [["Ga", "4f", "1/3", "2/3", 0.1786], ["Te", "4f", "1/3", "2/3", 0.6044]], "relaxed_in": "r²SCAN+rVV10", "starting_structure": "a calculated one from the Materials Project"}, "ground_state": {"method": "r²SCAN+rVV10", "program": "dft", "energy_above_hull_meV_per_atom": 0, "magnetic_order": "none"}, "notes_on_the_results": {"notes": ["Every transition is moved up by 0.33 eV, which makes the least direct gap 1.48 eV, as in HSE06. The band gap in HSE06 is 0.90 eV, and without phonons nothing is absorbed between the two.", "The transition across r²SCAN+rVV10's least direct gap, at Γ, is allowed: its Kane energy 2|p|²/m is 2.8 eV, as a mean over polarisations (0.00 across c and 8.3 along c).", "Direct absorption that is under 1 per μm, but can still matter in a thick piece, begins at the least direct gap of 1.48 eV.", "Some polarisation reaches 1 per μm at 1.53 eV, and at 2.53 eV all of them do, a spread of 1.00 eV. By axis, it is first reached at 2.53 eV across c and 1.53 eV along c.", "Up to 8 eV, the mean ε₂, smoothed, has peaks of 26 at 4.2 eV and 11 at 6.3 eV.", "Light of 589 nm lies above the direct gap, so the index there is the real part of a complex one, which we haven't tested and which can change fast with the wavelength. The mean index rises by 0.3933 from 656 to 486 nm, for an Abbe number of 6.0, which doesn't count, since the crystal absorbs at or near those wavelengths.", "Sunlight (AM1.5G) offers 52.1 mA/cm² above the band gap of 0.90 eV, of which a film 500 nm thick on a mirror, with no reflection at its front, absorbs 19.1. With only the radiative loss of a perfect absorber with that gap, a film's efficiency would be 10.3%. That counts only direct absorption. With so indirect a gap a real film also absorbs with a phonon's help, as silicon does, and could be far more efficient.", "Spin–orbit coupling, which is left out, narrows the least direct gap by 0.10 eV, and may move the onsets by as much.", "The onsets share the error of HSE06's gap. In our tests on 27 semiconductors to which it gave under 1 eV, HSE06 missed the measured gap by 0.2 eV on average."]}, "run_times": {"this_property": ["HSE06 single point with band energies (8 atoms, 98 k-points, bands at 1 k-point): 55 s on 16 vCPUs (Intel Xeon).", "r²SCAN+rVV10 single point with independent-particle optics, 2 runs (8 atoms, 243 k-points): 24 s (1 k-point for the optics, 14 empty bands) and 4.4 min (43 empty bands) on 4 vCPUs (Intel Xeon).", "Together these used 34 vCPU-minutes."]}}